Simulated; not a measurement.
{"material": "amorphous GeSiO₄ on Si", "family": "amorphous insulators on silicon, germanium and other cubic channels", "design": {"channel": "Si", "host": "Ge", "guest": "Si", "share": 0.5, "nitrogen": 0}, "what": "one periodic stack of amorphous GeSiO₄ and Si(001), with two interfaces", "formula": "Ge21O100Si109", "method": "A stack is periodic, with two abrupt interfaces on Si(001), and has no native oxide, interlayer, hydrogen or fixed charge. The insulator has just enough extra anions to take the electrons of the faces' cut bonds. The insulator was melted and quenched between the faces by the learned potential PET-MAD, with every mass set to 25 u, under restraints that keep the channel whole, its back bonds free of anions, the anions apart and the film unpolarised. Then r²SCAN relaxed it for up to about eight steps at one k-point, with the channel's inner planes held, and lined up the two sides by the potentials at their atoms. The insulator's edges are medians over 6 cells of the glass alone, which PET-MAD quenched and r²SCAN relaxed. They are from PBE0 with 1/ε∞ of exact exchange, in one snapshot of PET-MAD's zero-point and 300 K vibrations. The channel's edges are HSE06's at r²SCAN's lattice, with the valence edge raised as spin–orbit coupling raises r²SCAN's. The code is our DFT code, but for the channel's lattice and spin–orbit shift and the glass's ε∞, which are VASP's.", "check_against_measurements": {"summary": "This method failed its check, against internal photoemission from one group on 12 channels and photoemission from seven groups on silicon. Between channels, a change in the insulator's conduction edge over the channel's valence edge was 0.68 eV off (root mean square), where 0.5 was allowed and predicting no change gives 0.70. A change of insulator was 0.69 eV off for electrons, against 0.64, and 0.87 for holes, against 0.92. Without silica, both were about twice as far off as predicting no change. Against internal photoemission, the conduction edges of insulators other than silica lay 0.5 eV too low on silicon, on average, and 0.5 eV too high on germanium. Barriers for holes were 0.7 eV too high on average, and Al₂O₃'s and HfO₂'s on silicon 0.9 to 2.3 eV too high. Nine of the alloy channels weren't compared, SiGe among them. The channel's gap, which the barrier for electrons subtracts, is unchecked, as are the density, the permittivity and the bonds.", "properties": {}}, "caveats": ["The potential feels no long-range field, and it sets where the ions near the interface end up, and so the interface's dipole. Melting eight pairs again in r²SCAN moved their mean barriers by up to 0.7 eV, and the standard errors leave that out.", "A stack has a gap if r²SCAN gives it over 0.3 eV at its one k-point. The others are averaged in, and the mean is unsound if they are the majority.", "By our own rule, a cell is partly crystallised if its cations' strongest Bragg peak is over half a perfect crystal's. Glassy ones have 0.15 to 0.4 of it, and some lie between.", "The hybrid's gaps of these glasses can miss those of real films by about 2 eV either way. Silica's is 9.9 eV against a measured 8.9 (Afanas'ev and Stesmans, 2000)."], "against_photoemission": "This very pair wasn't compared. In the check's Si₀.₆Hf₀.₄O₂ on Si, the insulator's conduction edge over the channel's valence edge is 0.28 eV above one group's measured value, and the barrier for holes is 1.22 eV above one group's measured value. In the check's SiO₂ on Si, the insulator's conduction edge over the channel's valence edge is 0.11 eV below the median of 3 series of measurements (whose values span 0.2 eV), and the barrier for holes is 1.13 eV above the median of 5 series of measurements (whose values span 0.5 eV). This design may miss by another amount.", "this_stack": {"electron_barrier_ev": null, "hole_barrier_ev": null, "r2scan_gap_at_one_k_point_ev": 0.039}, "mean_of_all_stacks": {"electron_barrier_ev": null, "hole_barrier_ev": null, "percent_with_a_gap": 0.0}, "partly_crystallised": false, "strongest_bragg_peak_of_the_cations": 0.226, "mean_atom_of_the_channel_faces": {"bonds_to_insulator_anions": 2.125, "bonds_to_insulator_cations": 0.0, "bonds_along_the_face": 0.0, "share_with_under_four_bonds": 0.0}, "largest_force_left_ev_angstrom": 1.091, "quench_ps": 14.1, "structure_from_learned_potential": {"lattice_angstrom": [[10.88, 0.0, 0.0], [0.0, 10.88, 0.0], [0.0, 0.0, 32.331]], "sites_fractional": [["Si", 0.982, 0.9826, 0.4282], ["Si", 0.2675, 0.2872, 0.4138], ["Si", 0.0009, 0.4705, 0.4168], ["Si", 0.274, 0.761, 0.4289], ["Si", 0.4789, 0.9716, 0.4213], ["Si", 0.7716, 0.3157, 0.4434], ["Si", 0.4862, 0.4852, 0.4244], ["Si", 0.7638, 0.7838, 0.4208], ["Si", 0.1282, 0.378, 0.3688], ["Si", 0.3758, 0.1242, 0.3809], ["Si", 0.1288, 0.8742, 0.3846], ["Si", 0.379, 0.6271, 0.3811], ["Si", 0.6358, 0.372, 0.3846], ["Si", 0.8919, 0.1121, 0.3769], ["Si", 0.6231, 0.8775, 0.3757], ["Si", 0.8737, 0.623, 0.3837], ["Si", 0.9991, 0.2466, 0.3344], ["Si", 0.248, 0.0004, 0.3388], ["Si", 0.0008, 0.7494, 0.3401], ["Si", 0.2574, 0.51, 0.3348], ["Si", 0.5066, 0.2487, 0.3395], ["Si", 0.7507, 0.004, 0.3363], ["Si", 0.4999, 0.7481, 0.3363], ["Si", 0.7499, 0.5012, 0.3391], ["Si", 0.125, 0.125, 0.2944], ["Si", 0.375, 0.375, 0.2944], ["Si", 0.125, 0.625, 0.2944], ["Si", 0.375, 0.875, 0.2944], ["Si", 0.625, 0.125, 0.2944], ["Si", 0.875, 0.375, 0.2944], ["Si", 0.625, 0.625, 0.2944], ["Si", 0.875, 0.875, 0.2944], ["Si", 0.0, 0.0, 0.2524], ["Si", 0.25, 0.25, 0.2524], ["Si", 0.0, 0.5, 0.2524], ["Si", 0.25, 0.75, 0.2524], ["Si", 0.5, 0.0, 0.2524], ["Si", 0.75, 0.25, 0.2524], ["Si", 0.5, 0.5, 0.2524], ["Si", 0.75, 0.75, 0.2524], ["Si", 0.125, 0.375, 0.2103], ["Si", 0.375, 0.125, 0.2103], ["Si", 0.125, 0.875, 0.2103], ["Si", 0.375, 0.625, 0.2103], ["Si", 0.625, 0.375, 0.2103], ["Si", 0.875, 0.125, 0.2103], ["Si", 0.625, 0.875, 0.2103], ["Si", 0.875, 0.625, 0.2103], ["Si", 0.0, 0.25, 0.1683], ["Si", 0.25, 0.0, 0.1683], ["Si", 0.0, 0.75, 0.1683], ["Si", 0.25, 0.5, 0.1683], ["Si", 0.5, 0.25, 0.1683], ["Si", 0.75, 0.0, 0.1683], ["Si", 0.5, 0.75, 0.1683], ["Si", 0.75, 0.5, 0.1683], ["Si", 0.125, 0.125, 0.1262], ["Si", 0.375, 0.375, 0.1262], ["Si", 0.125, 0.625, 0.1262], ["Si", 0.375, 0.875, 0.1262], ["Si", 0.625, 0.125, 0.1262], ["Si", 0.875, 0.375, 0.1262], ["Si", 0.625, 0.625, 0.1262], ["Si", 0.875, 0.875, 0.1262], ["Si", 0.0016, 0.0011, 0.0809], ["Si", 0.2475, 0.2497, 0.0856], ["Si", 0.9887, 0.5113, 0.086], ["Si", 0.2448, 0.7564, 0.0833], ["Si", 0.4989, 0.999, 0.0847], ["Si", 0.7485, 0.2508, 0.0823], ["Si", 0.5031, 0.4931, 0.0857], ["Si", 0.7509, 0.7527, 0.0833], ["Si", 0.1097, 0.3747, 0.0503], ["Si", 0.3699, 0.1226, 0.0447], ["Si", 0.1235, 0.8776, 0.0358], ["Si", 0.3739, 0.6186, 0.0484], ["Si", 0.6211, 0.3762, 0.0393], ["Si", 0.8779, 0.1301, 0.0386], ["Si", 0.6233, 0.8757, 0.0419], ["Si", 0.8688, 0.6295, 0.0389], ["Si", 0.9622, 0.3038, 0.0018], ["Si", 0.2561, 0.0088, 0.9962], ["Si", 0.0219, 0.7198, 0.9943], ["Si", 0.226, 0.5085, 0.0116], ["Si", 0.5135, 0.2207, 0.0024], ["Si", 0.7307, 0.0195, 0.0], ["Si", 0.5207, 0.7137, 0.0078], ["Si", 0.7382, 0.5077, 0.9939], ["O", 0.6732, 0.5732, 0.7933], ["Si", 0.1228, 0.3916, 0.6358], ["Si", 0.3605, 0.2407, 0.6101], ["O", 0.2126, 0.4354, 0.5158], ["O", 0.4667, 0.2443, 0.6459], ["Si", 0.1885, 0.1438, 0.9171], ["Ge", 0.1924, 0.0525, 0.7063], ["Ge", 0.0462, 0.0829, 0.8427], ["O", 0.753, 0.1983, 0.9045], ["O", 0.5578, 0.5554, 0.4618], ["O", 0.0136, 0.7549, 0.6196], ["O", 0.5805, 0.3656, 0.7681], ["O", 0.058, 0.7626, 0.7759], ["O", 0.2672, 0.1837, 0.6893], ["O", 0.6246, 0.1234, 0.9932], ["Si", 0.1425, 0.3923, 0.9367], ["O", 0.7129, 0.7237, 0.6674], ["Ge", 0.6677, 0.2822, 0.8682], ["Si", 0.2701, 0.1646, 0.7871], ["O", 0.914, 0.1503, 0.8214], ["O", 0.8545, 0.9479, 0.778], ["O", 0.2207, 0.7725, 0.9387], ["Ge", 0.2522, 0.9581, 0.6175], ["O", 0.6829, 0.2056, 0.8192], ["Si", 0.731, 0.4513, 0.5896], ["Si", 0.586, 0.891, 0.7735], ["O", 0.8606, 0.7194, 0.8094], ["O", 0.5129, 0.1674, 0.726], ["O", 0.3071, 0.0992, 0.6036], ["Ge", 0.7805, 0.0529, 0.8136], ["O", 0.3613, 0.4045, 0.7093], ["O", 0.236, 0.8311, 0.5901], ["Ge", 0.9336, 0.2889, 0.7503], ["O", 0.6317, 0.0336, 0.7834], ["O", 0.2444, 0.0444, 0.7574], ["Si", 0.6295, 0.4832, 0.5031], ["O", 0.4466, 0.2376, 0.9576], ["O", 0.2674, 0.5886, 0.8876], ["O", 0.9719, 0.5446, 0.5016], ["O", 0.9031, 0.5777, 0.6676], ["O", 0.626, 0.4677, 0.5554], ["Ge", 0.2066, 0.3955, 0.7263], ["Si", 0.7532, 0.5794, 0.671], ["Si", 0.7486, 0.8293, 0.6996], ["O", 0.1282, 0.6172, 0.0023], ["O", 0.7157, 0.4307, 0.8679], ["O", 0.2475, 0.8279, 0.8226], ["O", 0.7365, 0.3915, 0.4837], ["O", 0.7683, 0.9752, 0.8616], ["O", 0.7955, 0.956, 0.6806], ["O", 0.0704, 0.5078, 0.9183], ["Si", 0.479, 0.2591, 0.5241], ["O", 0.8798, 0.8752, 0.4312], ["O", 0.912, 0.3553, 0.432], ["O", 0.6315, 0.6189, 0.0035], ["O", 0.51, 0.2708, 0.8773], ["O", 0.2053, 0.2895, 0.9075], ["O", 0.3774, 0.8698, 0.4374], ["O", 0.8226, 0.3935, 0.7709], ["Si", 0.695, 0.4614, 0.7605], ["O", 0.0946, 0.702, 0.6948], ["Si", 0.8701, 0.6034, 0.5318], ["O", 0.0557, 0.9443, 0.5574], ["O", 0.1804, 0.1019, 0.9658], ["Ge", 0.8919, 0.0831, 0.6852], ["O", 0.5956, 0.1662, 0.5275], ["O", 0.6428, 0.8077, 0.8098], ["O", 0.1161, 0.5172, 0.4435], ["O", 0.5477, 0.0272, 0.4609], ["Si", 0.362, 0.8168, 0.9383], ["O", 0.7029, 0.5199, 0.7142], ["O", 0.722, 0.522, 0.9425], ["O", 0.7752, 0.9764, 0.9533], ["O", 0.7185, 0.6634, 0.871], ["O", 0.4401, 0.8821, 0.7779], ["O", 0.1209, 0.5401, 0.6339], ["Si", 0.9027, 0.8084, 0.7728], ["Si", 0.6679, 0.5452, 0.8968], ["O", 0.5563, 0.0301, 0.9099], ["O", 0.1324, 0.1838, 0.5347], ["O", 0.145, 0.662, 0.5448], ["Ge", 0.9, 0.2291, 0.596], ["O", 0.4315, 0.2851, 0.5704], ["O", 0.6886, 0.5076, 0.6338], ["O", 0.3594, 0.2026, 0.5009], ["O", 0.4129, 0.1765, 0.8025], ["O", 0.5191, 0.5555, 0.8946], ["O", 0.6765, 0.7805, 0.4601], ["O", 0.0634, 0.0903, 0.8962], ["Ge", 0.5544, 0.2067, 0.7776], ["O", 0.221, 0.2916, 0.7669], ["O", 0.5119, 0.3809, 0.4997], ["O", 0.0406, 0.3039, 0.9594], ["O", 0.37, 0.3875, 0.43], ["O", 0.226, 0.7011, 0.4712], ["O", 0.2814, 0.7253, 0.7505], ["O", 0.7637, 0.1692, 0.4546], ["Ge", 0.0199, 0.0705, 0.5265], ["O", 0.7357, 0.6069, 0.5092], ["O", 0.016, 0.0348, 0.4735], ["O", 0.9067, 0.7451, 0.5433], ["Ge", 0.4059, 0.6505, 0.873], ["Si", 0.0296, 0.6445, 0.6521], ["O", 0.4584, 0.7306, 0.963], ["Ge", 0.217, 0.2798, 0.502], ["O", 0.9997, 0.7233, 0.9452], ["Ge", 0.6731, 0.0823, 0.49], ["O", 0.1458, 0.5285, 0.7506], ["O", 0.9216, 0.116, 0.6339], ["Si", 0.7202, 0.6851, 0.8215], ["O", 0.0333, 0.0425, 0.7094], ["Ge", 0.1273, 0.6603, 0.9108], ["Ge", 0.1352, 0.5739, 0.4971], ["O", 0.8594, 0.7678, 0.7278], ["Si", 0.1045, 0.8026, 0.8277], ["O", 0.3604, 0.9407, 0.9672], ["Ge", 0.4139, 0.2554, 0.6957], ["O", 0.1732, 0.2486, 0.4508], ["O", 0.6287, 0.8514, 0.7283], ["O", 0.42, 0.6645, 0.8184], ["O", 0.7623, 0.3069, 0.599], ["O", 0.3165, 0.0874, 0.8988], ["Si", 0.1471, 0.6731, 0.7396], ["O", 0.7563, 0.9629, 0.51], ["O", 0.2529, 0.3372, 0.6208], ["O", 0.0662, 0.7081, 0.8622], ["O", 0.0167, 0.3327, 0.6081], ["O", 0.0297, 0.9272, 0.8323], ["O", 0.8477, 0.3939, 0.9934], ["Ge", 0.456, 0.1562, 0.9106], ["O", 0.8549, 0.522, 0.5741], ["O", 0.2521, 0.4373, 0.9683], ["Ge", 0.6696, 0.8102, 0.5155], ["O", 0.2393, 0.9389, 0.6709], ["O", 0.4158, 0.8056, 0.8914], ["O", 0.8962, 0.1538, 0.5481], ["O", 0.8279, 0.1938, 0.7179], ["Si", 0.3518, 0.7717, 0.7922], ["Ge", 0.0579, 0.7808, 0.5665], ["O", 0.103, 0.3634, 0.686], ["O", 0.1843, 0.1451, 0.8272], ["Ge", 0.7165, 0.0404, 0.9078]]}, "structure_after_r2scan": {"lattice_angstrom": [[10.88, 0.0, 0.0], [0.0, 10.88, 0.0], [0.0, 0.0, 32.331]], "sites_fractional": [["Si", 0.9755, 0.9752, 0.4325], ["Si", 0.2651, 0.2821, 0.4119], ["Si", 0.0015, 0.4698, 0.4167], ["Si", 0.275, 0.7667, 0.4284], ["Si", 0.4805, 0.9741, 0.4184], ["Si", 0.7731, 0.3199, 0.4454], ["Si", 0.4793, 0.4817, 0.4236], ["Si", 0.7579, 0.7788, 0.4186], ["Si", 0.1272, 0.3775, 0.3674], ["Si", 0.3739, 0.1227, 0.3784], ["Si", 0.1249, 0.8764, 0.385], ["Si", 0.3771, 0.6292, 0.3815], ["Si", 0.636, 0.3694, 0.3853], ["Si", 0.8895, 0.1142, 0.3808], ["Si", 0.6228, 0.8794, 0.373], ["Si", 0.8744, 0.6219, 0.3826], ["Si", 0.9969, 0.2438, 0.3351], ["Si", 0.2453, 0.9989, 0.3381], ["Si", 0.0006, 0.7493, 0.3401], ["Si", 0.2577, 0.51, 0.3348], ["Si", 0.5064, 0.2491, 0.3393], ["Si", 0.754, 0.0061, 0.3364], ["Si", 0.4992, 0.747, 0.3358], ["Si", 0.7495, 0.4991, 0.3392], ["Si", 0.125, 0.125, 0.2944], ["Si", 0.375, 0.375, 0.2944], ["Si", 0.125, 0.625, 0.2944], ["Si", 0.375, 0.875, 0.2944], ["Si", 0.625, 0.125, 0.2944], ["Si", 0.875, 0.375, 0.2944], ["Si", 0.625, 0.625, 0.2944], ["Si", 0.875, 0.875, 0.2944], ["Si", 0.0, 0.0, 0.2524], ["Si", 0.25, 0.25, 0.2524], ["Si", 0.0, 0.5, 0.2524], ["Si", 0.25, 0.75, 0.2524], ["Si", 0.5, 0.0, 0.2524], ["Si", 0.75, 0.25, 0.2524], ["Si", 0.5, 0.5, 0.2524], ["Si", 0.75, 0.75, 0.2524], ["Si", 0.125, 0.375, 0.2103], ["Si", 0.375, 0.125, 0.2103], ["Si", 0.125, 0.875, 0.2103], ["Si", 0.375, 0.625, 0.2103], ["Si", 0.625, 0.375, 0.2103], ["Si", 0.875, 0.125, 0.2103], ["Si", 0.625, 0.875, 0.2103], ["Si", 0.875, 0.625, 0.2103], ["Si", 0.0, 0.25, 0.1683], ["Si", 0.25, 0.0, 0.1683], ["Si", 0.0, 0.75, 0.1683], ["Si", 0.25, 0.5, 0.1683], ["Si", 0.5, 0.25, 0.1683], ["Si", 0.75, 0.0, 0.1683], ["Si", 0.5, 0.75, 0.1683], ["Si", 0.75, 0.5, 0.1683], ["Si", 0.125, 0.125, 0.1262], ["Si", 0.375, 0.375, 0.1262], ["Si", 0.125, 0.625, 0.1262], ["Si", 0.375, 0.875, 0.1262], ["Si", 0.625, 0.125, 0.1262], ["Si", 0.875, 0.375, 0.1262], ["Si", 0.625, 0.625, 0.1262], ["Si", 0.875, 0.875, 0.1262], ["Si", 0.0038, 0.9992, 0.0809], ["Si", 0.2487, 0.249, 0.0853], ["Si", 0.9899, 0.5093, 0.0859], ["Si", 0.247, 0.7538, 0.0832], ["Si", 0.4996, 0.998, 0.084], ["Si", 0.75, 0.2497, 0.082], ["Si", 0.5065, 0.4902, 0.0861], ["Si", 0.7505, 0.7516, 0.0824], ["Si", 0.1115, 0.3742, 0.05], ["Si", 0.3719, 0.1237, 0.0435], ["Si", 0.1263, 0.8753, 0.0353], ["Si", 0.3755, 0.6126, 0.0496], ["Si", 0.623, 0.375, 0.0388], ["Si", 0.8794, 0.1274, 0.0386], ["Si", 0.6206, 0.8715, 0.0402], ["Si", 0.8708, 0.6269, 0.0385], ["Si", 0.9646, 0.3006, 0.0023], ["Si", 0.2597, 0.0065, 0.9957], ["Si", 0.0265, 0.7162, 0.9948], ["Si", 0.2298, 0.505, 0.0109], ["Si", 0.5175, 0.2189, 0.0012], ["Si", 0.7319, 0.0166, 0.9998], ["Si", 0.5168, 0.7063, 0.0067], ["Si", 0.7401, 0.5053, 0.9926], ["O", 0.6663, 0.5678, 0.7897], ["Si", 0.1226, 0.3797, 0.6358], ["Si", 0.3597, 0.2334, 0.6064], ["O", 0.2215, 0.4323, 0.5107], ["O", 0.4677, 0.2369, 0.6415], ["Si", 0.1906, 0.1391, 0.9163], ["Ge", 0.1875, 0.0436, 0.6994], ["Ge", 0.0521, 0.0686, 0.8407], ["O", 0.7562, 0.1901, 0.9024], ["O", 0.5321, 0.5433, 0.4668], ["O", 0.0309, 0.7428, 0.6218], ["O", 0.5866, 0.3518, 0.7652], ["O", 0.0625, 0.7476, 0.7769], ["O", 0.2735, 0.1693, 0.6839], ["O", 0.6289, 0.1223, 0.991], ["Si", 0.143, 0.3861, 0.9368], ["O", 0.7215, 0.7164, 0.6664], ["Ge", 0.6688, 0.2705, 0.866], ["Si", 0.2746, 0.1398, 0.7816], ["O", 0.9209, 0.1371, 0.8186], ["O", 0.8582, 0.9337, 0.778], ["O", 0.2137, 0.7903, 0.931], ["Ge", 0.2236, 0.9633, 0.6043], ["O", 0.6888, 0.1938, 0.8168], ["Si", 0.7384, 0.468, 0.5828], ["Si", 0.5892, 0.8787, 0.7732], ["O", 0.8611, 0.7006, 0.807], ["O", 0.524, 0.1567, 0.7206], ["O", 0.3112, 0.0932, 0.5959], ["Ge", 0.7842, 0.0421, 0.8127], ["O", 0.3636, 0.388, 0.7077], ["O", 0.2494, 0.8166, 0.5864], ["Ge", 0.9333, 0.2839, 0.7539], ["O", 0.6377, 0.022, 0.7801], ["O", 0.2478, 0.024, 0.7496], ["Si", 0.6174, 0.4659, 0.5004], ["O", 0.4537, 0.237, 0.9556], ["O", 0.2722, 0.5855, 0.8919], ["O", 0.9747, 0.5717, 0.4961], ["O", 0.9098, 0.5672, 0.6677], ["O", 0.6273, 0.4921, 0.5499], ["Ge", 0.2099, 0.3779, 0.7254], ["Si", 0.7597, 0.5717, 0.6692], ["Si", 0.7536, 0.8194, 0.7], ["O", 0.1415, 0.6194, 0.9984], ["O", 0.7134, 0.4201, 0.8652], ["O", 0.2501, 0.8197, 0.8234], ["O", 0.7467, 0.4305, 0.478], ["O", 0.7702, 0.9672, 0.8609], ["O", 0.7927, 0.9505, 0.6823], ["O", 0.0718, 0.5026, 0.9188], ["Si", 0.4775, 0.2334, 0.5242], ["O", 0.8715, 0.8685, 0.4334], ["O", 0.9147, 0.3532, 0.432], ["O", 0.631, 0.619, 0.9962], ["O", 0.511, 0.2558, 0.8734], ["O", 0.2035, 0.285, 0.9062], ["O", 0.3802, 0.8741, 0.4366], ["O", 0.8263, 0.3966, 0.7709], ["Si", 0.6953, 0.4539, 0.7583], ["O", 0.103, 0.689, 0.6972], ["Si", 0.8854, 0.6375, 0.5297], ["O", 0.0885, 0.9635, 0.569], ["O", 0.1814, 0.0962, 0.9646], ["Ge", 0.8803, 0.0826, 0.6885], ["O", 0.5768, 0.125, 0.5317], ["O", 0.6478, 0.7999, 0.8101], ["O", 0.1211, 0.513, 0.4418], ["O", 0.5554, 0.0495, 0.4526], ["Si", 0.3579, 0.8172, 0.9376], ["O", 0.705, 0.5072, 0.7109], ["O", 0.7319, 0.5081, 0.9406], ["O", 0.7792, 0.9721, 0.9532], ["O", 0.7194, 0.6501, 0.8691], ["O", 0.4434, 0.8694, 0.7782], ["O", 0.1285, 0.5278, 0.6357], ["Si", 0.9073, 0.7948, 0.7726], ["Si", 0.6718, 0.5329, 0.8961], ["O", 0.5592, 0.0227, 0.9094], ["O", 0.1239, 0.1976, 0.5337], ["O", 0.1612, 0.6328, 0.5463], ["Ge", 0.8905, 0.2302, 0.5957], ["O", 0.4299, 0.2893, 0.5673], ["O", 0.6996, 0.5068, 0.6294], ["O", 0.3542, 0.192, 0.5], ["O", 0.4178, 0.1568, 0.7956], ["O", 0.5232, 0.5448, 0.8966], ["O", 0.6474, 0.7688, 0.4508], ["O", 0.0681, 0.0849, 0.8937], ["Ge", 0.5624, 0.1911, 0.7731], ["O", 0.2195, 0.2669, 0.7635], ["O", 0.5435, 0.3363, 0.4971], ["O", 0.0406, 0.2974, 0.9592], ["O", 0.3685, 0.3796, 0.4298], ["O", 0.2241, 0.7064, 0.4704], ["O", 0.2875, 0.7063, 0.7538], ["O", 0.7642, 0.1847, 0.4668], ["Ge", 0.0285, 0.07, 0.5308], ["O", 0.7502, 0.6598, 0.5099], ["O", 0.0169, 0.0136, 0.4795], ["O", 0.9493, 0.7663, 0.5446], ["Ge", 0.4115, 0.6439, 0.8768], ["Si", 0.0392, 0.633, 0.6545], ["O", 0.4302, 0.7188, 0.9662], ["Ge", 0.2173, 0.2777, 0.4992], ["O", 0.9996, 0.7189, 0.9457], ["Ge", 0.6691, 0.0711, 0.4911], ["O", 0.1516, 0.5105, 0.7506], ["O", 0.8853, 0.1324, 0.638], ["Si", 0.7199, 0.6728, 0.8199], ["O", 0.0295, 0.0519, 0.7076], ["Ge", 0.1271, 0.6568, 0.912], ["Ge", 0.1411, 0.5732, 0.4951], ["O", 0.8682, 0.7592, 0.7265], ["Si", 0.108, 0.7891, 0.8286], ["O", 0.3649, 0.9419, 0.9659], ["Ge", 0.418, 0.2411, 0.692], ["O", 0.1719, 0.2391, 0.4487], ["O", 0.6324, 0.8321, 0.7288], ["O", 0.4246, 0.6562, 0.8219], ["O", 0.764, 0.3204, 0.5848], ["O", 0.3185, 0.0839, 0.8975], ["Si", 0.1535, 0.6565, 0.7419], ["O", 0.7437, 0.9394, 0.5047], ["O", 0.2487, 0.3249, 0.6178], ["O", 0.069, 0.6902, 0.8613], ["O", 0.0115, 0.3282, 0.6082], ["O", 0.0295, 0.9115, 0.8331], ["O", 0.8507, 0.3914, 0.994], ["Ge", 0.4592, 0.1487, 0.9101], ["O", 0.86, 0.5432, 0.5688], ["O", 0.2536, 0.428, 0.9683], ["Ge", 0.6414, 0.7938, 0.5086], ["O", 0.2083, 0.9417, 0.6582], ["O", 0.4293, 0.7991, 0.8935], ["O", 0.895, 0.1329, 0.5523], ["O", 0.8196, 0.1825, 0.7256], ["Si", 0.3564, 0.7601, 0.7946], ["Ge", 0.0949, 0.7601, 0.5708], ["O", 0.1045, 0.346, 0.6854], ["O", 0.1932, 0.1141, 0.8224], ["Ge", 0.7194, 0.0324, 0.9075]]}, "definitions": "The barrier for holes is the channel's valence edge less the insulator's, and that for electrons is the insulator's conduction edge less the channel's. By our own rule, the glass's valence edge passes over one filled level for every 20 anions, which in oxides usually puts it 0.2 to 0.7 eV under the highest, and with nitrogen can put it further. Its conduction edge passes over up to as many empty levels that are spread over fewer than ten atoms.", "notes_on_the_results": {"why_null": "Most of this design's stacks have no gap, so charge can cross their interfaces and pin the line-up. The mean barriers are left null, as are those of each stack with no gap."}, "run_times": ["r²SCAN and HSE06 on the channel's crystal in our DFT code (8 atoms): 26 s on 16 vCPUs (Intel Xeon).", "melt, quench and vibrations of the glass with PET-MAD, 6 runs (114 atoms): 1,034 to 2,218 s each on 4 vCPUs (AMD EPYC, Intel Xeon).", "r²SCAN relaxation of the glass in our DFT code, 6 runs (114 atoms): 96 to 491 s each on 16 vCPUs (AMD EPYC).", "levels of the glass in our DFT code, once with HSE06 and twice with dielectric-dependent PBE0, 6 runs (114 atoms): 272 to 315 s each on 16 vCPUs (AMD EPYC).", "melt and quench of the insulator on the channel with PET-MAD, 10 runs (230 atoms): 519 to 1,600 s each on 16 vCPUs (AMD EPYC, Intel Xeon).", "r²SCAN relaxation of the stack in our DFT code, 10 runs (230 atoms): 78 to 550 s each on 16 vCPUs (AMD EPYC, Intel Xeon)."]}